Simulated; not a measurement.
{"formula": "Ca2RhPtZn", "space_group": "Imm2", "property": "optical response and colour of a metal", "method": {"name": "r²SCAN", "program": "dft", "known_error": "In our tests on 21 metals, its reflectance near 633 nm missed the measured one by 4 percentage points in the median, but by 19 to 28 in copper, TiN and AuAl₂, and in an earlier test by 38 in VN."}, "notes": ["The spectrum is that of independent particles, without local fields or spin–orbit coupling. The free electrons' damping isn't calculated, but taken as 0.1 eV. The transitions between bands are smeared by 0.1 eV, and their lifetimes, which would smooth peaks and dips, are left out.", "A reflectance is a flat surface's at normal incidence, and the colour is that of its mirror reflection in daylight. They and ε are means over polarisations. The film is free-standing and has that mean ε, and the sunlight is AM1.5G. The sphere is far smaller than the wavelength, and a value for a range is a mean over photon energy. The dip is the lowest clear local minimum from 390 to 750 nm, and its place is only rough.", "The lowest plasmon is taken as the first energy at which ε₁ rises through zero with an ε₂ under 2, or under 5 if that zero is sharp. The strongest peak of energy loss can lie far higher. Over 8 eV ε₁ often grazes zero, so the plasmon can be many eV wide, and another zero could have counted. Its energy hasn't been tested against measurement."], "structure": {"cell": {"a": 4.125, "b": 8.666, "c": 5.723}, "sites": [["Ca", "4d", 0, 0.2987, 0], ["Rh", "2a", 0, 0, 0.2629], ["Pt", "2a", 0, 0, 0.7347], ["Zn", "2b", 0, 0.5, 0.5088]], "relaxed_in": "r²SCAN", "starting_structure": "a calculated one from the Open Quantum Materials Database"}, "values": {"unscreened_plasma_energy_of_free_electrons_eV": 4.45, "least_unscreened_plasma_energy_over_polarisations_eV": 3.62, "polarisation_of_plasmon_and_onset": "along c", "lowest_plasmon_eV": 10.77, "interband_onset_eV": null, "reflectance_percent": {"450 nm": 43, "550 nm": 47, "633 nm": 49, "650 nm": 50}, "permittivity_at_633_nm": {"ε1": -0.48, "ε2": 13}, "dip_in_reflectance": {"wavelength_nm": 440, "reflectance_percent": 43}, "interband_ε2": {"0.5 eV": 33, "0.75 eV": 29, "1 eV": 19, "1.25 eV": 15, "1.5 eV": 16, "2 eV": 12, "3 eV": 10, "5 eV": 4.7}, "plasmonic_quality_−ε1/ε2_at_633_nm": 0.04, "colour_CIELAB": {"L*": 74, "a*": 1, "b*": 4, "C*": 4}, "sunlight_absorbed_by_an_opaque_piece_percent": 47, "daylight_through_a_10_nm_film_percent": 35, "width_of_hyperbolic_range_eV": 0.0, "absorption_of_a_small_sphere_in_water_um2_per_um3": {"400 to 700 nm": 19, "700 to 1350 nm": 7.6}, "mean_interband_ε2_from_800_to_2500_nm": 22}, "ground_state": {"method": "r²SCAN", "program": "dft", "energy_above_hull_meV_per_atom": 0, "magnetic_order": "none"}, "notes_on_the_results": {"notes": ["The free electrons' plasma energy is 4.45 eV (4.7 along a, 3.6 along b and 4.9 along c). The plasmon is given for light polarised along c, where the crystal conducts best. That polarisation's ε₁ first rises through zero at 1.79 eV, but with an ε₂ of 13 that is too damped to count as a plasmon. The lowest zero that is sharp, or has little loss, is the plasmon at 10.77 eV.", "Up to 8 eV, the mean ε₂ of the transitions between bands has a local peak of 33 at 0.6 eV. For light polarised along c, the ε₂ of the transitions between bands is already over 1 at 0.3 eV, the lowest energy that is looked at, so no onset is given. A clear window, in which it stays under 1 just above the plasmon, is looked for only where the plasmon lies under 5 eV.", "At 633 nm, by axis, ε is −8.5 + 12i along a, 5.3 + 12i along b and 1.8 + 14i along c. Depending on the polarisation, it reflects 63% along a, 39% along b and 45% along c, a contrast of 24 points.", "The absorption of a small sphere of it in water has no strong, clear peak between 0.5 and 5 eV, but rises to 102 μm² per μm³ by 5 eV. The sphere's plasmon needs ε₁ near −3.5 and a small ε₂.", "From 1.10 eV to 4.54 eV, ε₁ is negative for one polarisation and positive for another, and that is the widest of several such stretches. But to count as hyperbolic it has to be larger in size than ε₂ in both, and no such range is 0.05 eV wide. Within that stretch it comes nearest at 1.68 eV, where ε is −14 + 17i along a, 8.3 + 9.6i along b and −1.5 + 14i along c."]}, "run_times": {"this_property": ["r²SCAN single point with independent-particle optics (5 atoms, 576 k-points, 50 empty bands): 22 min on 4 vCPUs (AMD EPYC)."]}}